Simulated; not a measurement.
{"formula": "TiPt", "space_group": "Pmma", "property": "a calculation that gave no result", "of": "relaxed structure and ground state", "method": {"name": "r²SCAN-L", "program": "VASP 6.6.1", "in_general": "The crystal is relaxed with density functional theory in VASP, a plane-wave PAW code, using r²SCAN-L, a meta-GGA functional that takes the density's Laplacian in place of the orbitals' kinetic energy, with spin. DFT starts from a learned potential's guess (PET-MAD or PET-OMat) where that lies near the starting structure, and from the starting structure too where the guess goes far. A few collinear magnetic orders are tried wherever a moment survives, and the relaxation keeps the starting symmetry unless such an order lowers it. All this is at 0 K, for perfectly ordered crystals, without zero-point energy, spin–orbit coupling, a Hubbard U or long-range dispersion forces. VASP gives the energies, forces and stresses, and our own optimiser moves the atoms and the cell, with the stress corrected for the finite cutoff. With moments it converges badly in VASP at these settings. In our tests on 16 small magnets a tenth of its runs failed, and only four crystals had a result after four or more hours on 16 CPUs. Four elements that it doesn't take here converged in it to energies that seem too low by over 0.1 eV per atom, and a compound could do the same."}, "notes": ["Its times may leave out other runs that it had begun."], "structure": {"relaxed_in": null, "starting_structure": "a calculated one from the Materials Project", "before_relaxation": {"space_group": "Pmma", "cell": {"a": 4.6, "b": 2.768, "c": 4.85}, "sites": [["Ti", "2e", 0.25, 0, 0.1988], ["Pt", "2f", 0.25, 0.5, 0.6878]]}}, "notes_on_the_results": {"notes": ["The electrons did not reach self-consistency."]}, "run_times": {"this_calculation": ["VASP, r²SCAN-L single point (4 atoms, 72 k-points, spin-polarised, light settings): 12 min on 4 vCPUs (AMD EPYC).", "The learned potential PET-OMat, finite-difference Hessian to precondition DFT's relaxation (4 atoms): 7 s on 4 vCPUs (Intel Xeon).", "VASP, r²SCAN-L relaxation, with its SCF unconverged, 2 runs (4 atoms, 320 k-points, spin-polarised): 19 to 40 min each on 16 vCPUs.", "VASP, check of an input that wasn't run, unfinished: 2 s on 16 vCPUs (AMD EPYC).", "Together these used 16 vCPU-hours."]}}